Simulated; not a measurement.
{"formula": "BaSb2Se4", "space_group": "P2_1/c", "property": "point defect", "of": {"defect": "La on Ba's site", "site": ["Ba", "4e", 0.3378, 0.7039, 0.8951]}, "method": {"name": "HSE06 supercell at one k-point, with the atoms held where r²SCAN+rVV10 left them after a search in PBEsol, and corrected for its size", "program": "VASP 6.6.1, with our DFT code for the band gap and the permittivities, and pydefect 0.10.1 for the correction"}, "notes": ["Charges from +1 to −1 were calculated, in a supercell of 112 atoms whose images lie 12.5 Å apart. There, at one mean-value k-point, away from Γ, VASP relaxed twelve defect structures with PBEsol, and then, with r²SCAN+rVV10, the best at each charge that the defect held. A relaxation stops, often at its first step in the second functional, once it is predicted to gain under 4 meV more in the first or 8 meV in the second, and that gain is counted. One that runs out of steps may have up to 50 meV left. The size correction (after Kumagai and Oba) uses a static permittivity of 17 to 50 by axis. Of two sites it is on the one that is lowest at a charge of +1, by 0.33 eV in PBEsol. Its other charges were started only there, and on another site its levels may differ.", "Only the nearest neighbours are listed, so longer bonds may be left out.", "A shallow level's depth isn't the hybrid's own, since the model takes its mass and permittivity from the study in r²SCAN.", "The remaining notes are on the crystal's structure and ground state.", "The gap in r²SCAN+rVV10 is typically 20 to 30% too narrow, by our tests."], "caution": "Some of these results are doubtful; see the notes after them.", "structure": {"cell": {"a": 8.572, "b": 20.863, "c": 12.495, "beta": 132.21}, "sites": [["Ba", "4e", 0.1572, 0.1913, 0.1053], ["Ba", "4e", 0.3378, 0.7039, 0.8951], ["Sb", "4e", 0.0106, 0.5058, 0.3551], ["Sb", "4e", 0.1611, 0.6224, 0.1422], ["Sb", "4e", 0.3773, 0.1108, 0.882], ["Sb", "4e", 0.3956, 0.0347, 0.5936], ["Se", "4e", 0.0168, 0.0362, 0.6654], ["Se", "4e", 0.1906, 0.6454, 0.3595], ["Se", "4e", 0.2017, 0.2172, 0.8564], ["Se", "4e", 0.2321, 0.1553, 0.5717], ["Se", "4e", 0.2343, 0.5879, 0.6787], ["Se", "4e", 0.3174, 0.7301, 0.1461], ["Se", "4e", 0.3643, 0.0584, 0.0695], ["Se", "4e", 0.3978, 0.0758, 0.3967]], "relaxed_in": "r²SCAN+rVV10", "starting_structure": "a measured one from the Crystallography Open Database"}, "values": {"host_band_gap_eV": 1.64, "stable_charges": [1, 0], "further_charges_may_be_stable": true, "transition_levels": [{"charges": "+1/0", "above_valence_band_eV": 1.63, "below_conduction_band_eV": 0.01, "kind": "shallow donor"}]}, "ground_state": {"method": "r²SCAN+rVV10", "program": "our DFT code", "energy_above_hull_meV_per_atom": 0, "magnetic_order": "none"}, "notes_on_the_results": {"notes": ["VASP then ran HSE06 on three of the defect's structures and on the perfect cell, with the atoms held. Those are the states that were stable in r²SCAN or might become so, with any other spin that lay lowest in PBEsol but that neither of the two could hold, and the hybrid hasn't tested any other charge. The valence-band top is the perfect cell's highest level, moved by r²SCAN's step from its k-point to the true top, and the gap of 1.6 eV is HSE06's by our DFT code. These values leave out spin–orbit coupling, which narrows the ground state's gap by 0.07 eV.", "As the Fermi level rises through the gap, the defect's charge goes from +1 to 0. (+1/0) is shallow: no deeper state of its electron was found, and a hydrogen-like model with a calculated band mass of 0.67 free-electron masses binds it by roughly 0.012 eV. No negative state was found to be stable in the gap (but no starting structure put a second electron into the first one's distortion).", "Counting from the valence-band top, the study from r²SCAN+rVV10's energies, in the same gap, has (+1/0) at 1.50 eV. That study's energy at a charge of 0 isn't plain r²SCAN's, whose self-interaction tends to spread a carrier. The trapped electron's energy is taken from its orbital, as calculated in the same structure without that carrier. Not all of that study's levels are settled.", "At a charge of +1, it has 8 Se at 3.09 to 3.38 Å, where Ba had 8 Se at 3.28 to 3.57 Å.", "Where La has a partly filled d or f shell, its levels are less sure, since its structures and spins come from semilocal functionals, and a hybrid too can misplace such a shell. At a charge of −1 the extra electrons spread widely from each of the search's usual starting structures that settled in PBEsol, whose conduction band lies too low. A DX centre isn't ruled out."], "on_the_method": {"known_error": "Twenty donors' levels were 0.13 eV from measured ones on average, but the eight deeper than 0.1 eV were 0.3 off and the worst 1.2."}}, "run_times": {"this_property": ["Our DFT code, r²SCAN single point, 2 runs (56 atoms): 21 s (8 k-points) and 43 s (24 k-points) on 16 vCPUs (AMD EPYC).", "Our DFT code, r²SCAN single point with band energies, 6 runs (56 atoms, 8 k-points): from 32 s (bands at 11 k-points) to 1.9 min (bands at 53 k-points) on 16 vCPUs (AMD EPYC), summing to 7.0 min.", "Our DFT code, r²SCAN single point with band energies (56 atoms, 16 k-points, bands at 4 k-points): 3.2 min on 4 vCPUs (Intel Xeon).", "Our DFT code, HSE06 single point with band energies (56 atoms, 4 k-points, bands at 3 k-points): 95 min on 32 vCPUs (Intel Xeon).", "Our DFT code, r²SCAN DFPT Γ-point phonons, permittivity and Born charges with their ground state (56 atoms, 12 k-points, further k-points of its own for the field's response): 17 min on 16 vCPUs (AMD EPYC).", "Our DFT code, r²SCAN DFPT Γ-point phonons with their ground state (56 atoms, 36 k-points): 32 s on one H100 GPU.", "pydefect, finite-size charge corrections, 21 runs: 2 to 6 s each on 4 vCPUs (AMD EPYC), summing to 72 s.", "Its runs, timed or not, include those on the perfect crystal, and the semilocal search for the defect's structures."]}}